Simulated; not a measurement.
{"formula": "LaCoNi2Ga4", "space_group": "R-3m", "property": "magnetic ground state among collinear orders", "method": {"name": "r²SCAN", "program": "dft", "known_error": "On metals of V to Ni other than oxides and halides in our tests, it told rightly whether a magnet has a net moment or is an antiferromagnet in 82 of 96, made strong magnets' net moments 14% too large on average, and gave moments to 13 of 22 that have no magnetic order. Its competing phases and elements may have used any of our builds. Put on one zero, their energies agreed within 0.13 meV per atom in nine of ten, but about one magnetic run in fifty ended in another state."}, "notes": ["The moments are spins alone, and a site's is that within a sphere whose radius is about 0.4 of its atom's shortest bond.", "r²SCAN puts the magnetic metals Cr, Fe and Co too low in energy beside many of their compounds, so one that has been made can seem unstable, most of all where that element is among its competing phases.", "Plain r²SCAN's moments in the antiferromagnetic metals that we tested were about right where the measured ones are large, but 1 to 2 μB too high where those are about 2 μB or less. Plain r²SCAN also gives moments, small or large, to many metals that have no magnetic order."], "caution": "Some of these results are doubtful; see the notes after them.", "values": {"magnetic_order": "antiferromagnetic", "kind_of_order_is_decided_in_this_method": true, "net_moment_μB_per_formula_unit": 0.0, "site_moments_μB": {"Co": [1.19, -1.19]}, "list_of_orders": [{"order": "the ground state's order (spins opposed in 2/3 of the Co–Co pairs at 4.06 Å, 2/3 at 7.03 Å and 2/3 at 9.27 Å)", "energy_meV_per_magnetic_atom": -26}, {"order": "spins opposed in 2/3 of the Co–Co pairs at 4.06 Å, 2/3 at 7.03 Å and 1/3 at 9.27 Å", "energy_meV_per_magnetic_atom": -21}, {"order": "spins opposed in 2/3 of the Co–Co pairs at 4.06 Å, 1/3 at 7.03 Å and 2/3 at 9.27 Å", "energy_meV_per_magnetic_atom": -14.1}, {"order": "parallel spins", "energy_meV_per_magnetic_atom": 0}]}, "structure": {"cell": {"a": 4.064, "c": 26.902}, "sites": [["La", "3a", 0, 0, 0], ["Co", "3b", 0, 0, 0.5], ["Ni", "6c", 0, 0, 0.2268], ["Ga", "6c", 0, 0, 0.1333], ["Ga", "6c", 0, 0, 0.4091]], "relaxed_in": "r²SCAN", "starting_structure": "a calculated one from the Alexandria database"}, "ground_state": {"method": "r²SCAN", "program": "dft", "energy_above_hull_meV_per_atom": 66}, "notes_on_the_results": {"notes": ["By their coarse meshes of k-points, the list's energies can be several meV off.", "Spins are opposed in 2/3 of the Co–Co pairs at 4.06 Å. The spins form alternating (012) layers, 3.4 Å apart.", "This is the lowest state found from six collinear starts. The list's distances and energies, per Co, are from rougher runs with fewer k-points, on the structure relaxed from parallel spins. With the two compared states relaxed and with the full k-points, this state lies 26 meV per Co below parallel spins. The list leaves out further states, from +3.8 up.", "In its magnetic order, a distortion strains the crystal by up to 0.3%, which is averaged out in the structure that is given."]}}